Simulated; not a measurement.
{"formula": "CaRh4Ge6", "space_group": "I-42m", "property": "electric field gradients and quadrupole couplings", "method": {"name": "r²SCAN", "program": "dft", "known_error": "In our tests on 74 crystals, 83 quadrupole couplings of various elements lay typically 10% from the measured ones, and within 25% four times in five, though small ones can be far off."}, "notes": ["The gradients are for atoms at rest. Vzz is the tensor's principal value of largest size. A coupling is the size of eQVzz/h, for the isotope's tabulated quadrupole moment Q (Stone, IAEA, INDC(NDS)-0833, 2021). A site's number counts its element's sites in the structure's order."], "caution": "Some of these results are doubtful; see the notes after them.", "values": {"sites": {"Ca": {"Vzz_1e21_V_per_m2": 3.83, "asymmetry": 0.0, "Vzz_axis": "along c", "isotope": "43Ca", "quadrupole_coupling_size_MHz": 3.78, "highest_NQR_line_MHz": 0.809}, "Rh": {"Vzz_1e21_V_per_m2": 4.98, "asymmetry": 0.89}, "Ge1": {"Vzz_1e21_V_per_m2": 19.3, "asymmetry": 0.0, "isotope": "73Ge", "quadrupole_coupling_size_MHz": 91.3, "highest_NQR_line_MHz": 15.2}, "Ge2": {"Vzz_1e21_V_per_m2": -16.3, "asymmetry": 0.03, "isotope": "73Ge", "quadrupole_coupling_size_MHz": 77.2, "highest_NQR_line_MHz": 12.9}}}, "structure": {"cell": {"a": 6.549, "c": 8.976}, "sites": [["Ca", "2a", 0, 0, 0], ["Rh", "8i", 0.18, 0.18, 0.4142], ["Ge", "4c", 0, 0.5, 0], ["Ge", "8i", 0.1706, 0.1706, 0.6974]], "relaxed_in": "r²SCAN", "starting_structure": "a calculated one from the Open Quantum Materials Database"}, "ground_state": {"method": "r²SCAN", "program": "dft", "energy_above_hull_meV_per_atom": 22, "magnetic_order": "none"}, "notes_on_the_results": {"notes": ["At Rh, Ge1 and Ge2, a coarser mesh of k-points may change the gradient by up to a quarter, or by 0.04 × 10²¹ V/m² where it is small.", "Where the asymmetry is near 1, Vzz's sign and axis say little."]}, "run_times": {"this_property": ["r²SCAN single point with electric field gradients (11 atoms, 10×10×10 k-mesh): 14 s on 16 vCPUs (AMD EPYC).", "r²SCAN single point with electric field gradients (11 atoms, 8×8×8 k-mesh): 31 s on 4 vCPUs (AMD EPYC).", "Together these used 5.8 vCPU-minutes."]}}